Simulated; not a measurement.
{"formula": "C15H14N2OSe", "space_group": "P-1", "property": "relaxed structure and formation energy", "method": {"name": "r²SCAN+rVV10", "program": "dft", "known_error": "On molecular and organic crystals with hydrogen in our tests, none with a Hubbard U, it put 14 formation energies 0.1 eV per atom below their measured enthalpies, and made volumes 5% too small, on average. Its competing phases and elements may have used any of our builds. Put on one zero, their energies agreed within 0.13 meV per atom in nine of ten, but about one magnetic run in fifty ended in another state."}, "notes": ["The hull is built from a list of measured and predicted phases of these elements, in the same method. Most of those were relaxed by a learned potential and then loosely by DFT, which in a few left the potential's cell as it was.", "The formation energy leaves out zero-point energy, which matters with so much hydrogen.", "The cohesive energy is relative to free atoms, and not to free molecules.", "An organic compound can lie far above the hull and still keep, since its bonds change only over high barriers.", "The groups are judged by their atoms' distances, and leave out bonds to metals.", "A label such as C1 counts that element's sites, in the structure's order.", "The formation energy is relative to graphite, H₂ molecules, O₂ molecules, N₂ molecules and trigonal Se.", "Our list of phases has no other structure of this formula, so none was compared."], "caution": "Some of these results are doubtful; see the notes after them.", "structure": {"cell": {"a": 7.895, "b": 8.839, "c": 9.656, "alpha": 96.37, "beta": 105.74, "gamma": 96.64}, "sites": [["C", "2i", 0.0134, 0.2067, 0.4425], ["C", "2i", 0.0482, 0.3262, 0.5606], ["C", "2i", 0.0943, 0.0132, 0.3094], ["C", "2i", 0.1245, 0.8417, 0.6835], ["C", "2i", 0.1462, 0.4496, 0.1908], ["C", "2i", 0.1822, 0.0538, 0.8949], ["C", "2i", 0.2078, 0.3493, 0.6657], ["C", "2i", 0.2861, 0.7758, 0.7371], ["C", "2i", 0.305, 0.1357, 0.5444], ["C", "2i", 0.3378, 0.7424, 0.8802], ["C", "2i", 0.3369, 0.2514, 0.6569], ["C", "2i", 0.3886, 0.7361, 0.645], ["C", "2i", 0.4102, 0.3635, 0.164], ["C", "2i", 0.487, 0.6736, 0.9284], ["C", "2i", 0.461, 0.3331, 0.3071], ["H", "2i", 0.0535, 0.6027, 0.4359], ["H", "2i", 0.0376, 0.5, 0.126], ["H", "2i", 0.095, 0.3391, 0.2166], ["H", "2i", 0.1477, 0.1696, 0.8955], ["H", "2i", 0.1618, 0.0078, 0.9907], ["H", "2i", 0.2122, 0.5294, 0.2911], ["H", "2i", 0.2367, 0.4415, 0.7564], ["H", "2i", 0.2594, 0.7684, 0.954], ["H", "2i", 0.3208, 0.0551, 0.897], ["H", "2i", 0.3518, 0.7625, 0.5344], ["H", "2i", 0.397, 0.0578, 0.5308], ["H", "2i", 0.3849, 0.3614, 0.3816], ["H", "2i", 0.4639, 0.2674, 0.7396], ["H", "2i", 0.4737, 0.354, 0.9621], ["O", "2i", 0.2649, 0.4287, 0.105], ["N", "2i", 0.0711, 0.9596, 0.7612], ["N", "2i", 0.1461, 0.115, 0.4364], ["Se", "2i", 0.2232, 0.8727, 0.2501]], "relaxed_in": "r²SCAN+rVV10", "before_relaxation": {"source": "a measured one from the Crystallography Open Database", "space_group": "P-1", "cell": {"a": 8.144, "b": 9.039, "c": 9.707, "alpha": 97.96, "beta": 106.05, "gamma": 95.09}, "sites": [["C", "2i", 0.0169, 0.2046, 0.4385], ["C", "2i", 0.0526, 0.3234, 0.5585], ["C", "2i", 0.0938, 0.0078, 0.3065], ["C", "2i", 0.1172, 0.8447, 0.6855], ["C", "2i", 0.1615, 0.4371, 0.1914], ["C", "2i", 0.1768, 0.0586, 0.8977], ["C", "2i", 0.207, 0.3452, 0.6612], ["C", "2i", 0.2776, 0.7789, 0.7377], ["C", "2i", 0.3026, 0.1334, 0.54], ["C", "2i", 0.3266, 0.7426, 0.8778], ["C", "2i", 0.335, 0.2462, 0.651], ["C", "2i", 0.3775, 0.744, 0.6464], ["C", "2i", 0.4257, 0.3578, 0.1683], ["C", "2i", 0.4734, 0.6748, 0.9239], ["C", "2i", 0.4743, 0.3244, 0.3081], ["H", "2i", 0.0318, 0.6126, 0.4332], ["H", "2i", 0.0642, 0.4829, 0.1378], ["H", "2i", 0.1198, 0.337, 0.2057], ["H", "2i", 0.1448, 0.1607, 0.9029], ["H", "2i", 0.161, 0.016, 0.9814], ["H", "2i", 0.2171, 0.5008, 0.2862], ["H", "2i", 0.2318, 0.4261, 0.7407], ["H", "2i", 0.2586, 0.7646, 0.9414], ["H", "2i", 0.2978, 0.0622, 0.8989], ["H", "2i", 0.3445, 0.767, 0.5507], ["H", "2i", 0.3866, 0.0681, 0.5344], ["H", "2i", 0.4072, 0.3479, 0.3722], ["H", "2i", 0.443, 0.2621, 0.7243], ["H", "2i", 0.4945, 0.3497, 0.981], ["O", "2i", 0.2826, 0.4235, 0.1109], ["N", "2i", 0.0677, 0.9642, 0.7635], ["N", "2i", 0.1455, 0.1111, 0.4323], ["Se", "2i", 0.2177, 0.8647, 0.2476]]}}, "values": {"formation_energy_eV_per_atom": -0.042, "energy_above_hull_meV_per_atom": 208, "cohesive_energy_eV_per_atom": 5.0, "band_gap_eV": 1.96, "gap_is_direct": false, "least_direct_gap_eV": 2.03, "density_g_per_cm3": 1.65, "volume_Å3_per_atom": 9.65, "magnetic_order": "none", "covalent_groups_of_non_metals_per_formula_unit": {"C15H14N2OSe": 1}, "dimensions_of_bonding": 0, "is_polar": false, "nearest_neighbours_Å": {"C–H": 1.08, "C–C": 1.35, "C–N": 1.36, "C–O": 1.36, "C–Se": 1.83}, "neighbours": {"C1 and C4": "2 C at 1.38 to 1.45 Å and 1 N at 1.39 to 1.41 Å", "C2, C7, C10, C11, C12, C14 and C15": "1 H at 1.08 to 1.09 Å and 2 C at 1.35 to 1.43 Å (C–C–C 120 to 121°)", "C3": "2 N at 1.36 and 1.37 Å (105° apart) and 1 Se at 1.83 Å", "C5": "3 H at 1.09 Å and 1 O at 1.42 Å", "C6": "3 H at 1.09 Å and 1 N at 1.45 Å", "C8": "3 C (1 at 1.40, 1 at 1.41 and 1 at 1.45 Å)", "C9": "1 H at 1.08 Å, 1 C at 1.35 Å and 1 N at 1.38 Å (C–C–N 119°)", "C13": "1 O at 1.36 Å and 2 C at 1.40 Å", "H1, H2, H3, H4, H5, H6, H7, H8, H9, H10, H11, H12, H13 and H14": "1 C at 1.08 to 1.09 Å", "O": "2 C at 1.36 and 1.42 Å (117° apart)", "N1 and N2": "3 C at 1.36 to 1.45 Å", "Se": "1 C at 1.83 Å"}, "lowest_mixture_of_other_formulas": [{"formula": "C", "share_of_atoms": 0.412}, {"formula": "CH4", "space_group": "I-43m", "share_of_atoms": 0.212, "formation_energy_eV_per_atom": -0.258, "structure_is_from": "the Materials Project"}, {"formula": "NH3·H2O", "space_group": "Pbca", "share_of_atoms": 0.212, "formation_energy_eV_per_atom": -0.675}, {"formula": "(NH4)2Se5", "space_group": "P2_1/c", "share_of_atoms": 0.091, "formation_energy_eV_per_atom": -0.278, "structure_is_by_analogy": true}, {"formula": "NH3", "space_group": "P2_13", "share_of_atoms": 0.073, "formation_energy_eV_per_atom": -0.365, "structure_is_from": "the Materials Project"}], "energy_above_that_mixture_meV_per_atom": 208}, "measured": ["Measured at 193 K: a = 8.144 Å, b = 9.039 Å, c = 9.707 Å, α = 97.96°, β = 106.05° and γ = 95.09° (Koto et al., Organic & biomolecular chemistry, 2017; COD 7155476). The relaxed volume is 5.5% smaller. In the measured cell, the relaxed fractional coordinates put every atom but H within 0.18 Å of its measured place, and every H within 0.29 Å. A measured place of H is often rough, above all where it was found with X-rays, which hardly see H and put it too near the atom that it is bonded to."], "notes_on_the_results": {"notes": ["DFT reaches this structure both by itself and after a learned potential has taken the relaxation's first steps. No distortion of lower symmetry was looked for, except any that an order of spins or orbitals brings, so the crystal may be unstable against one.", "Its volume ends 5% smaller than in the measured structure from which it began. The calculation leaves out thermal and zero-point expansion.", "The strongest bonds, judged by their lengths, form separate C₁₅H₁₄ON₂Se groups, and the shortest contact between those is H–H at 2.18 Å. Between atoms other than H it is C–C at 3.28 Å.", "No moments survive from a start with parallel spins.", "The band gap is indirect, from the zone-boundary point k = (0, 0, 0.5) to the zone-boundary point k = (0.5, −0.5, 0). The least direct gap lies at a point near k = (0.39, −0.29, 0.11). Here k is in the reciprocal axes of the conventional cell.", "In our tests on crystals of molecules, so narrow a gap in r²SCAN+rVV10 was typically 25 to 40% narrower than HSE06's, which may itself be too narrow."]}, "run_times": {"relaxation_and_ground_state": ["The learned potential PET-MAD, first guess at the structure, which DFT may not use (66 atoms): 78 s on 4 vCPUs (AMD EPYC).", "r²SCAN+rVV10 single point, 2 runs (66 atoms, 18 k-points, spin-polarised): 11 to 14 s each on 16 vCPUs (AMD EPYC).", "r²SCAN+rVV10 relaxation, 4 runs (66 atoms): from 10 s (18 k-points, 2 steps) to 31 s (18 k-points, 13 steps) on 16 vCPUs (AMD EPYC), summing to 85 s.", "r²SCAN+rVV10 single point with band energies, 2 runs (66 atoms, 18 k-points): 17 s (bands at 44 k-points) and 72 s (bands at 78 k-points) on 16 vCPUs.", "Together these used 58 vCPU-minutes."]}}